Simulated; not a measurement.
{"formula": "Ag3CuF7", "space_group": "Cm", "property": "lattice thermal conductivity", "of": {"temperature_K": 600}, "method": {"name": "the phonons' Boltzmann equation with three-phonon, four-phonon and isotope scattering but none by electrons or spins, and wave-like tunnelling between branches, on forces from r²SCAN", "program": "The DFT code, phono3py 4.13 and FourPhonon 1.3, with our own scripts for the force constants", "known_error": "In our tests near 300 K, some in PBEsol, crystals that were too anharmonic for this method or had imaginary modes came out at 0.3 to 4 times the measured value."}, "notes": ["The crystal is taken as perfectly ordered, and any mixing of its elements on one kind of site, as in a solid solution, would usually lower the conductivity, and greatly if their masses differ widely.", "An element's sites are numbered in the order in which the structure lists them.", "The supercells' electrons are smeared by 0.2 eV, which weakens any anomaly that comes from the Fermi surface.", "Wavevectors q are in the reciprocal axes of the conventional cell.", "The remaining notes are on the crystal's structure and ground state.", "Without a U, r²SCAN can turn an insulating oxide or halide with moments into a metal.", "r²SCAN can give a metal moments that are too large, or that the real one lacks, and can choose the wrong order."], "caution": "Some of these results are doubtful; see the notes after them.", "structure": {"cell": {"a": 7.937, "b": 7.114, "c": 6.066, "beta": 119.99}, "sites": [["Ag", "2a", 0, 0, 0], ["Ag", "4b", 0.0065, 0.2937, 0.4832], ["Cu", "2a", 0.4958, 0, 0.9735], ["F", "2a", 0.2978, 0, 0.0714], ["F", "2a", 0.6823, 0, 0.848], ["F", "2a", 0.9871, 0, 0.4017], ["F", "4b", 0.1242, 0.3082, 0.2207], ["F", "4b", 0.374, 0.1997, 0.7319]], "relaxed_in": "r²SCAN", "starting_structure": "a calculated one from the Alexandria database"}, "values": {"conductivity_W_per_m_K": null}, "ground_state": {"method": "r²SCAN", "program": "dft", "energy_above_hull_meV_per_atom": 47, "magnetic_order": "ferromagnetic", "kind_of_order_is_decided_in_this_method": false}, "notes_on_the_results": {"notes": ["The conductivity isn't settled, since in displacements as large as thermal motion's at 600 K the cubic forces are 37.0% of the harmonic ones, and we trust force constants of the lattice at rest only up to 30%. The fitted force constants give no imaginary phonon.", "Its phonons' widths are on average 40.9% of their frequencies, counting none as over 100%, where we trust this perturbation theory only up to 8%. Without four-phonon scattering, whose calculated rates are unsure once they are so high, the mean width would be 25.4%. The solution itself came to 0.60 W/(m K), as a mean over directions. That and the figures below may be far off, and count as no values. In our tests, crystals that were too anharmonic mostly came out at 0.4 to 0.9 times their measured conductivities, but CuI at 4 times. The force constants were fitted to the forces in 136 randomly displaced supercells, without the long-range forces of Born charges, which need a gap.", "By direction, the solution came to 0.69 W/(m K) along a, 0.54 along b and 0.72 along c, and its principal values are 0.48, 0.54 and 0.78. The lowest lies 27° from the normal to b and c.", "The forces are those of the ferromagnetic state that was calculated, at 0 K. Heat that the spins carry is left out, and so is their scattering of phonons. That scattering would lower the lattice's part, above all where the spins are disordered. In r²SCAN the crystal has no gap, or one of under 0.1 eV. Heat that electrons carry, which is most of a good metal's, is left out, and so is their scattering of phonons. In our test, InAs, InSb and black phosphorus, whose calculated gaps are under 0.1 eV, came within 13% of their measured conductivities. Cu, TiC and θ-TaN came within 15% of the lattice's part in published calculations that have that scattering, but W was 4 times as high. Al was about 2 to 3.5 times as high as published even without it. TiN, HfN, TaC and NbC, which were checked for their high values, were 4 to 9 times as high as published lattice parts.", "The heat capacity is 2.99 MJ/(m³ K). In displacements as large as classical thermal motion's, the cubic forces are 37% of the harmonic ones. The strongest bonds set that figure, which says little of a loosely held atom. Over all the modes, most of which carry little heat, the phonons' widths are on average 40.9% of their frequencies, and would be 25.4% without four-phonon scattering. Four-phonon collisions make 39% of the scattering of those that carry the heat.", "Half of the heat is carried by phonons below 64 cm⁻¹, and nine tenths below 341, in a spectrum that reaches 463. Half is carried by free paths of over 0.18 nm, in modes that hold 4.4% of the heat capacity. Half is carried by phonons that are faster than 1.4 km/s, and half by those that live longer than 0.16 ps. These medians follow whichever modes still carry the heat, so more scattering can raise them.", "By frequency, in steps of 50 cm⁻¹ from zero, the shares of the heat are 46, 16, 6, 6, 4, 6, 9, 2 and 5%, with 1% above 450. By branch, counted from the lowest at each wavevector, the first 6 carry 13, 18, 15, 3, 4 and 3%, and the other 27 together 44%.", "These are the 8 modes with the largest shares of the heat on this mesh of 882 wavevectors, each with its number of equivalent wavevectors, its frequency, speed and lifetime, and their joint share: branch 3 at q = (0, 0, 1/9), ×2, 28 cm⁻¹, 3.9 km/s, 2.5 ps, 4.8%; branch 2 at q = (1/7, 0, −1/9), ×2, 15 cm⁻¹, 2.1 km/s, 4.5 ps, 2.4%; branch 3 at q = (1/7, 0, −1/9), ×2, 31 cm⁻¹, 4.0 km/s, 0.99 ps, 1.9%; branch 3 at q = (1/7, 0, 0), ×2, 28 cm⁻¹, 3.9 km/s, 0.93 ps, 1.6%; branch 1 at q = (1/7, 0, 0), ×2, 9 cm⁻¹, 1.3 km/s, 6.9 ps, 1.4%; branch 3 at q = (1/7, 1/7, 0), ×4, 34 cm⁻¹, 3.3 km/s, 0.61 ps, 1.4%; branch 3 at q = (1/7, 1/7, −1/9), ×4, 39 cm⁻¹, 3.5 km/s, 0.47 ps, 1.2%; branch 2 at q = (0, 0, 1/9), ×2, 13 cm⁻¹, 2.2 km/s, 2.0 ps, 1.2%. The modes nearest Γ also stand for the longer waves that the mesh misses, so their shares, and those of the lowest frequencies, depend on the mesh. The four-phonon rates are sampled at random, so the lifetime and share of a mode that is scattered mostly that way can be far off.", "It would be 15% higher without four-phonon scattering, the same with one isotope of each element, and the same by relaxation times, which treat every collision as resisting the flow. Tunnelling between modes gives 84% of it, or 0.50 W/(m K), which is left out of the shares of the heat above. In grains of 100 nm, whose walls scatter every phonon, it is 0.60 W/(m K), or 100% as much. That includes 0.50 W/(m K) of tunnelling, which was calculated again with the walls' scattering added to the modes' widths. Of the heat in those grains, tunnelling aside, half is carried below 67 cm⁻¹ and nine tenths below 342, and the lowest three branches carry 46%. With tunnelling, the conductivity within such a grain is 0.69 W/(m K) along a, 0.54 along b and 0.71 along c. Tunnelling isn't calculated again for the mean values without four-phonon scattering and with one isotope of each element, but is held at 0.50 W/(m K).", "By the fitted force constants, the lowest optical mode at Γ is 56 cm⁻¹, with 69% of its kinetic energy on Ag (56% on Ag2 and 13% on Ag1) and 29% on F (19% on F3); and the lowest mode of the waves that double the cell, at q = (1, 0, 1/2), is 16 cm⁻¹, with 62% of its kinetic energy on Ag (35% on Ag1 and 27% on Ag2) and 33% on F (21% on F3). Under 40 cm⁻¹ the fit can be off by tens of cm⁻¹, and can hide a weak instability. A mode can be low because its atoms are heavy, so these shares needn't show which atom is held most loosely.", "At 600 K its phonons are strongly damped. Heat then also shifts their frequencies, which is left out, and can change the value by a third or more.", "In its harmonic spectrum, by frozen waves, a mode at Γ or on the zone's boundary is too soft, beside the calculation's noise, to be sure of its frequency or that it's real.", "The remaining notes are on the crystal's structure and ground state.", "Started from a learned potential's guess instead, DFT relaxes the crystal into another form, with space group Cm and 13.21 Å³ per atom, which is 6 meV per atom lower, and which the energy above the hull doesn't count."]}, "run_times": {"this_property": ["Drawing of randomly displaced supercells: 2 s on 4 vCPUs (Intel Xeon).", "r²SCAN single point, 146 runs (spin-polarised): from 27 s (33 atoms, 40 k-points) to 3.9 min (55 atoms, 40 k-points) on 16 vCPUs, summing to 2.8 h.", "phono3py and FourPhonon, phonon Boltzmann transport with three-phonon scattering and randomly sampled four-phonon processes, after a fit of force constants to given forces (11 atoms, 882 three-phonon q-points): 7.8 min on 16 vCPUs (AMD EPYC).", "Together these used 46 vCPU-hours."]}}